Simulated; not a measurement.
{"formula": "SrHoInBr6", "space_group": "P-31c", "property": "refractive index and optical absorption", "method": {"name": "r²SCAN+rVV10 by independent particles, moved to HSE06's gap, without excitons, local fields, phonons or spin–orbit coupling", "program": "our DFT code", "known_error": "We have no test with 4f electrons held in the core, and in our tests on 54 other crystals with direct gaps over 1.2 eV, it missed the refractive index measured below the gap by 3% on average."}, "notes": ["The 4f electrons of Ho are held in the core, so every transition from or to them is missing, and the real crystal can absorb light below these onsets.", "Spin–orbit coupling, which is left out, may lower the onsets.", "The onsets share the error of HSE06's gap. In our tests on six semiconductors with 4f electrons in the core, HSE06's gap was narrower than the measured one, mostly an edge of absorption, by 0.35 eV on average and by up to 0.6.", "The remaining notes are on the crystal's structure and ground state.", "Ho is calculated as trivalent, with its 4f electrons held in the core, so their moment and levels are left out. Its PAW file is pslibrary's, regenerated with an added f projector that was set by agreement with VASP.", "The gap in r²SCAN+rVV10 is usually too narrow, but the 4f levels that are left out, above all Pr's and Tb's, can really lie inside a wide gap, and make the real one narrower still."], "structure": {"cell": {"a": 7.576, "c": 13.263}, "sites": [["Sr", "2c", "1/3", "2/3", 0.25], ["Ho", "2d", "2/3", "1/3", 0.25], ["In", "2b", 0, 0, 0], ["Br", "12i", 0.0255, 0.3783, 0.628]], "relaxed_in": "r²SCAN+rVV10", "starting_structure": "a calculated one from the Alexandria database"}, "values": {"refractive_index_at_long_wavelengths": 1.89, "electronic_permittivity": 3.57, "refractive_index_at_589_nm": 1.95, "refractive_index_at_589_nm_by_polarisation": {"across c": 1.96, "along c": 1.94}, "birefringence_at_long_wavelengths": 0.02, "birefringence_at_589_nm": 0.02, "abbe_number": 19, "onset_of_direct_absorption_at_1_per_μm_eV": 4.1, "onset_above_band_gap_eV": 0.24, "onset_of_direct_absorption_at_10_per_μm_eV": 4.31, "direct_absorption_at_589_nm_per_μm": 0, "efficiency_of_an_ideal_solar_cell_0.5_μm_thick_by_direct_absorption_percent": 0.0}, "ground_state": {"method": "r²SCAN+rVV10", "program": "our DFT code", "energy_above_hull_meV_per_atom": 39, "magnetic_order_without_4f_moments": "none"}, "notes_on_the_results": {"notes": ["Every transition is moved up by 0.55 eV, which makes the least direct gap 4.04 eV, as in HSE06. The band gap in HSE06 is 3.85 eV, and without phonons nothing is absorbed between the two.", "The transition across r²SCAN+rVV10's least direct gap, at Γ, is weak: its Kane energy 2|p|²/m is 0.50 eV, as a mean over polarisations (0.00 across c and 1.5 along c). The first transition at that point whose mean Kane energy is 1 eV or more lies 0.04 eV higher.", "Up to 11 eV, the mean ε₂, smoothed by 0.1 eV, has peaks of 3.8 at 4.5 eV, 4.6 at 6.5 eV, 3.8 at 8.1 eV and 3.9 at 9.2 eV."]}, "run_times": {"this_property": ["Our DFT code, HSE06 single point with band energies (18 atoms, 12 k-points, bands at 3 k-points): 2.8 min on 16 vCPUs (Intel Xeon).", "Our DFT code, r²SCAN+rVV10 single point with independent-particle optics (18 atoms, 48 k-points, 208 bands, k·p interpolation between the k-points): 4.8 min on 4 vCPUs (Intel Xeon).", "Our DFT code, r²SCAN+rVV10 single point with independent-particle optics (18 atoms, 48 k-points, 1 k-point for the optics, 65 empty bands): 77 s on 4 vCPUs (Intel Xeon).", "Together these used 69 vCPU-minutes."]}}